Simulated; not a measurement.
{"formula": "Ni2Pt3Zn", "space_group": "P4/mmm", "property": "surface energy and work function", "of": {"face": "(1 0 0)", "termination": "half a plane of Ni2Zn, with 3 Pt at 1.38 Å beneath it as cut"}, "method": {"name": "r²SCAN on a slab", "program": "dft", "known_error": "In our r²SCAN tests on four faces of Fe and Ni, work functions were 0.25 to 1.0 eV too low, and Fe's mean surface energy matched measurement; other magnets' are untested."}, "notes": ["The slab was started in the crystal's magnetic order, and no other was tried at the face.", "The surface stress is rough: in our test on one face of a metal, it went from 0.8 to 1.9 N/m with the mesh and the thickness.", "The moments are sizes, for each element's outermost atoms, however deep those lie. Each is within a sphere whose radius is about 0.4 of its atom's shortest bond, so a change in that bond at the face changes the value by that alone.", "The cut leaves half of one plane on each side, and a face that ends in a whole plane can have very different values.", "The slab is bare and stoichiometric. A learned potential (PET-OMat) chose its cut and starting positions, from which r²SCAN relaxed it. A reconstruction may have been missed, and no other thickness was tried.", "The values leave out spin–orbit coupling.", "The remaining notes are on the crystal's structure and ground state.", "r²SCAN can give a metal moments that are too large, or that the real one lacks, and can choose the wrong order."], "caution": "The crystal's structure or ground state is in some doubt; see the notes after the results.", "values": {"surface_energy_J_per_m2": 2.04, "work_function_eV": 4.62, "tensile_surface_stress_averaged_over_directions_N_per_m": 1.6, "outer_atoms_move_out_from_slab_middle_A": {"Ni": -0.27, "Zn": -0.13}, "moment_within_spheres_of_topmost_atoms_μB": {"Ni": 1.12, "Pt": {"least": 0.09, "greatest": 0.4}}, "their_moment_within_spheres_in_the_crystal_μB": {"Ni": 0.98, "Pt": 0.26}}, "structure": {"cell": {"a": 2.758, "c": 10.63}, "sites": [["Ni", "2g", 0, 0, 0.1636], ["Pt", "1c", 0.5, 0.5, 0], ["Pt", "2h", 0.5, 0.5, 0.328], ["Zn", "1b", 0, 0, 0.5]], "relaxed_in": "r²SCAN", "starting_structure": "a calculated one from the Alexandria database", "slab": {"atoms": 48, "thickness_A": 11.0, "surface_cell": {"a": 2.76, "b": 21.26, "gamma": 90.0}}}, "ground_state": {"method": "r²SCAN", "program": "dft", "energy_above_hull_meV_per_atom": 19, "magnetic_order": "ferromagnetic", "kind_of_order_is_decided_in_this_method": false}, "notes_on_the_results": {"notes": ["The cut breaks 27.3 Ni–Pt (2.61 to 2.62 Å), 13.6 Pt–Zn (2.67 Å), 10.2 Pt–Pt (2.76 Å), 6.8 Ni–Ni (2.76 Å) and 3.4 Zn–Zn (2.76 Å) bonds per nm², for the two new faces together.", "Another cut of this face gives 2.1 J/m², as the mean of its two sides.", "Another cut of this face gives 1.99 J/m².", "The remaining notes are on the crystal's structure and ground state.", "The magnetic order is undecided, since the lowest states are too close to rank with confidence."]}, "run_times": {"this_property": ["The learned potential PET-OMat, first guess at the structure, which DFT may not use (6 atoms): 15 s on 4 vCPUs (Intel Xeon).", "The learned potential PET-OMat, screening and relaxations of candidate slabs, 3 runs (at most 96 atoms): from 16 s (1 face) to 3.4 min (14 faces) on 16 vCPUs, summing to 4.6 min.", "r²SCAN relaxation in a fixed cell, 5 runs (spin-polarised, cell with vacuum): from 13 s (12 atoms, 98 k-points, 3 steps) to 4.6 min (30 atoms, 42 k-points, 5 steps) on 16 vCPUs, summing to 14 min.", "r²SCAN single point, 9 runs (spin-polarised): from 31 s (6 atoms, 2,880 k-points) to 5.0 min (48 atoms, 60 k-points, cell with vacuum) on 16 vCPUs, summing to 18 min.", "Together these used 9.8 vCPU-hours.", "These runs were for 5 cuts of its faces together."]}}